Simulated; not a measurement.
{"formula": "Mg2In9Ga", "space_group": "P4/mmm", "property": "Bader charges", "method": {"name": "r²SCAN, with Bader's analysis of the density", "program": "our DFT code", "known_error": "In our tests on over 100 crystals, our DFT code's and VASP's mean charges of an element differed by 0.01 e in the median, and by about 0.3 e at most, in perchlorates, where our DFT code's match a calculation with all the electrons."}, "notes": ["Sites are numbered by element in the order of the structure's list, and are given only where an element's atoms differ by 0.05 e or more.", "A Bader charge is not an oxidation state: in a salt it's usually smaller, and in an alloy it also counts how the atoms share the space.", "Our own script averages the atoms' charges, and gives any maximum of the density on a bond between two like atoms of a non-metal or metalloid to those atoms.", "Electrons between the atoms, as in an electride, count as an atom's unless the density has a maximum there."], "values": {"mean_charges_e": {"Mg": 1.43, "In": -0.31, "Ga": -0.11}, "charges_of_unlike_sites_e": {"In1": 0.06, "In2": -0.45, "In3": -0.54, "In4": -0.2}, "mean_basin_volumes_Å3": {"Mg": 8.6, "In": 28.0, "Ga": 22.4}}, "structure": {"cell": {"a": 4.55, "c": 14.085}, "sites": [["Mg", "2g", 0, 0, 0.3338], ["In", "1c", 0.5, 0.5, 0], ["In", "2e", 0, 0.5, 0.5], ["In", "2h", 0.5, 0.5, 0.3341], ["In", "4i", 0, 0.5, 0.1669], ["Ga", "1a", 0, 0, 0]], "relaxed_in": "r²SCAN", "starting_structure": "a calculated one from the Alexandria database"}, "ground_state": {"method": "r²SCAN", "program": "our DFT code", "energy_above_hull_meV_per_atom": 48, "magnetic_order": "none"}, "run_times": {"this_property": ["Our DFT code, r²SCAN single point with Bader charges (12 atoms, 324 k-points): 34 s on 4 vCPUs (AMD EPYC)."]}}